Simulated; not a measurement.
{"formula": "RbZnP3O9", "space_group": "R32", "property": "point defect", "of": {"defect": "Zn vacancy"}, "method": {"name": "r²SCAN supercell at one k-point, searched from several starting structures in PBEsol, corrected for its size, and set against HSE06's band edges", "program": "VASP 6.6.1, with our DFT code for the band edges and the permittivity, and pydefect 0.10.1 for the correction"}, "notes": ["Only the nearest neighbours are listed, so longer bonds may be left out.", "The remaining notes are on the crystal's structure and ground state.", "The gap in r²SCAN is typically 20 to 30% too narrow, by our tests."], "caution": "Some of these results are doubtful; see the notes after them.", "values": {"stable_charges": null, "transition_levels": null, "formation_energy_with_fermi_level_at_valence_band_top_eV": null, "formation_energy_with_fermi_level_in_mid_gap_eV": null}, "structure": {"cell": {"a": 10.273, "c": 7.351}, "sites": [["Rb", "3a", 0, 0, 0], ["Zn", "3b", 0, 0, 0.5], ["P", "9d", 0.4298, 0, 0], ["O", "9e", 0.3422, 0, 0.5], ["O", "18f", 0.0921, 0.9033, 0.3342]], "relaxed_in": "r²SCAN", "starting_structure": "a calculated one from the Materials Cloud three-dimensional crystals database, as copied in the data set Massive Atomic Diversity"}, "ground_state": {"method": "r²SCAN", "program": "our DFT code", "energy_above_hull_meV_per_atom": 8, "magnetic_order": "none"}, "notes_on_the_results": {"notes": ["By its imaginary polar vibration the perfect crystal would distort at 0 K, and these numbers are for the undistorted form.", "Charges from +2 to −2 were calculated, in a supercell of 56 atoms whose images lie 10.3 Å apart. There, at one mean-value k-point, away from Γ, VASP relaxed 23 defect structures with PBEsol, and then, with r²SCAN, the best at each charge that the defect held. A relaxation stops, often at its first step in the second functional, once it is predicted to gain under 4 meV more in the first or 8 meV in the second, and that gain is counted. One that runs out of steps may have up to 50 meV left. The size correction (after Kumagai and Oba) uses a static permittivity taken as 5.8 to 7.0 by axis. In our DFT code's perturbation theory with r²SCAN a polar vibration is imaginary, at 81i cm⁻¹, so the crystal has no static permittivity of its own, and that vibration is taken as real and very soft.", "The band edges are HSE06's, by our DFT code, 6.9 eV apart. Aligned by the mean electrostatic potential, HSE06's valence-band top lies 1.00 eV below r²SCAN's, and its conduction-band bottom 0.30 eV above r²SCAN's, whose gap is 5.62 eV with the supercell's settings. Unless it is said below, a deep level stays put while those edges move, so its depth changes by that edge's shift.", "The defect's levels aren't settled, since at a charge of +2 the whole cell rearranged. Started from the same rearrangement, the perfect supercell falls by 0.30 eV in PBEsol, so at the search's rough settings the crystal itself isn't stable.", "The study goes on without counting those runs of the defect, so none of the numbers below is settled. As the Fermi level rises through the gap, the defect's charge goes from 0 to −1, then −2. (0/−1) isn't settled: at a charge of 0, a further hole may well be held like the one before it, but this method can't show by how much. (−1/−2) lies 2.87 eV above the valence-band top and 4.04 eV below the conduction-band bottom: its hole traps itself on a single O (one with 1 P and 1 Rb neighbours). That comes from the closed shell's own orbital, counted from the band edge, which avoids the self-interaction that spreads such a carrier. This level moves with that edge, so HSE06's shift is no part of its depth. It isn't known whether the defect can turn positive.", "At a charge of −2, one O atom nearby moves 1.0 Å towards the site, and then has 2 P at 1.59 Å, while 9 other O atoms move 0.5 to 1.0 Å. At a charge of −1 the defect has the trapped hole. 69% of its orbital is on one O, with 25% on another O nearby. The first O's bond to P, of 1.46 Å, lengthens by 0.07 Å, and its bond to Rb, of 2.84 Å, lengthens by 0.30 Å. The O moves 0.24 Å relative to those neighbours.", "Formation energy, not settled: 1.13 eV with the Fermi level in mid-gap (4.92 eV or less at the valence-band top and −5.78 eV at the conduction-band bottom), under the conditions of growth that favour the defect most, with a chemical potential, counted from the element at 0 K, of −4.09 eV for Zn, in equilibrium with O₂ gas at 1000 K and 1 bar, solid Rb₂ZnP₄O₁₂ (structure by analogy) and solid ZnP₄O₁₁ from the Materials Project. Under the conditions that favour it least, it costs 3.00 eV more. Where the energy is below zero, the defect would form until it had moved the Fermi level.", "At a charge of −1 the defect can capture an electron from the conduction-band bottom, which frees 4.04 eV. Its luminescence isn't settled, since its levels aren't, so these numbers are only for information. The atoms then move, by 3.5 amu^½ Å in mass-weighted distance, and give 1.58 eV to phonons, so the emission peaks at 2.46 eV. Of that relaxation, 0.49 eV is the correction for the cell's size, mostly for the ions' polarisation beyond it. The motion and its forces are only those within the cell. By the forces that set off that motion, the phonons' mean energy is 89 meV, and so the Huang–Rhys factor is 18. That makes the band 0.88 eV wide at half its height in the cold, and 0.91 eV at 300 K. The two states' parabolas cross 0.96 eV up, which is the classical barrier to capture without light. Any error in HSE06's gap passes into these energies.", "At a charge of +2 and 0 at least one starting structure didn't settle, or rearranged the whole cell, and is left out. At a charge of 0 or above, the vacancy's holes can bond the anions around it in many ways. So further starting structures brought those anions together, or moved one towards the empty site. The most promising new structures, if any, were also relaxed in r²SCAN, and count where it finds them clearly lower. A still lower one isn't ruled out.", "These further numbers aren't settled. States at a charge of +2, +1 and 0 aren't counted, since this method can't put a further, loosely held hole on the same footing as the trapped first one. A state at a charge of +2 isn't counted, since the whole cell rearranged. If they are counted, then by r²SCAN's own states, at +2, +1, 0, −1 and −2, without the trapped one, (+2/+1) lies 0.56 eV above the valence-band top, (+1/0) lies 0.95 eV above the valence-band top, (0/−1) lies 1.54 eV above the valence-band top and the uncounted state at a charge of +2 misses being stable by 1.78 eV. A rearranged cell's energy may include the 0.30 eV that the perfect supercell gains too.", "The remaining notes are on the crystal's structure and ground state.", "The crystal lies 8 meV per atom above another structure of this formula, one from OQMD in space group R3."], "on_the_method": {"known_error": "This sort of defect wasn't checked systematically, but donors' levels deeper than 0.1 eV were 0.4 eV from measured ones on average, and anion vacancies' 0.6 eV; formation energies were 0.5 eV off for Schottky and Frenkel pairs, nearly all in halides, and a like calculation of neutral oxygen vacancies was 0.8 eV off."}}, "run_times": {"this_property": ["Our DFT code, r²SCAN single point (14 atoms, 54 k-points): 14 s on 4 vCPUs (Intel Xeon).", "Our DFT code, HSE06 single point with band energies (14 atoms, 3×3×3 k-mesh, bands at 1 k-point): 29 s on 16 vCPUs (Intel Xeon).", "Our DFT code, r²SCAN single point with band energies (14 atoms, 100 k-points, bands at 4 k-points): 14 s on 4 vCPUs (Intel Xeon).", "Our DFT code, r²SCAN DFPT Γ-point phonons, permittivity and Born charges with their ground state (14 atoms, 54 k-points, further k-points of its own for the field's response): 28 s on 16 vCPUs (AMD EPYC).", "pydefect, finite-size charge corrections, 31 runs: 1 to 2 s each on 4 vCPUs, summing to 43 s.", "Its runs, timed or not, include those on the perfect crystal, and any on an element, but not those behind its hull of competing phases."]}}